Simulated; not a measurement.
{"formula": "Ba3MnThS6", "space_group": "R-3c", "property": "refractive index and optical absorption", "method": {"name": "r²SCAN+rVV10 by independent particles, moved to HSE06's gap, without excitons, local fields, phonons or spin–orbit coupling", "program": "dft", "known_error": "We have no test on magnets, and in our tests on 54 other crystals with direct gaps over 1.2 eV, it missed the refractive index measured below the gap by 3% on average."}, "notes": ["In a magnet one shift for all transitions is crude, and those within an ion's own shell, which colour many such crystals, are missing.", "The onsets share the error of HSE06's gap. In our tests on eight chalcogenides of divalent manganese, HSE06 missed the measured gap by 0.3 eV on average, and was about 1 eV too narrow in the one oxide.", "The remaining notes are on the crystal's structure and ground state.", "Without a U, the gap in r²SCAN+rVV10 of a compound with moments on an open d shell can be several times too narrow.", "r²SCAN+rVV10 can choose the wrong magnetic order, or give one to a crystal that really has none."], "caution": "Some of these results are doubtful; see the notes after them.", "structure": {"cell": {"a": 12.086, "c": 13.842}, "sites": [["Ba", "18e", 0.3796, 0, 0.25], ["Mn", "6b", 0, 0, 0], ["Th", "6a", 0, 0, 0.25], ["S", "36f", 0.0258, 0.1826, 0.3847]], "relaxed_in": "r²SCAN+rVV10", "starting_structure": "a guess, made by putting other elements into another crystal's structure, and relaxing or resizing it with learned potentials"}, "values": {"refractive_index_at_long_wavelengths": 2.32, "electronic_permittivity": 5.36, "refractive_index_at_589_nm": 2.43, "refractive_index_at_589_nm_by_polarisation": {"across c": 2.39, "along c": 2.51}, "birefringence_at_long_wavelengths": 0.095, "birefringence_at_589_nm": 0.122, "abbe_number": 14, "onset_of_direct_absorption_at_1_per_μm_eV": 2.87, "onset_above_band_gap_eV": 0.12, "onset_of_direct_absorption_at_10_per_μm_eV": 3.82, "direct_absorption_at_589_nm_per_μm": 0, "efficiency_of_an_ideal_solar_cell_0.5_μm_thick_by_direct_absorption_percent": 5.9}, "ground_state": {"method": "r²SCAN+rVV10", "program": "dft", "energy_above_hull_meV_per_atom": 1, "magnetic_order": "antiferromagnetic"}, "notes_on_the_results": {"notes": ["Every transition is moved up by 0.95 eV, which makes the least direct gap 2.75 eV, as in HSE06. That is also its band gap.", "The transition across r²SCAN+rVV10's least direct gap is forbidden or nearly so: its Kane energy 2|p|²/m is under 0.01 eV. The first transition at that point whose mean Kane energy is 1 eV or more lies 1.11 eV higher.", "The polarisations' onsets lie close together: their spread, from where one reaches 1 per μm to where all do, is 0.06 eV.", "Up to 10 eV, the mean ε₂, smoothed by 0.1 eV, has peaks of 7.1 at 5.9 eV and 8.6 at 7.6 eV.", "Sunlight (AM1.5G) offers 3.5 mA/cm² above the band gap of 2.75 eV, of which a film 500 nm thick on a mirror, with no reflection at its front, absorbs 2.6. With only the radiative loss of a perfect absorber with that gap, a film's efficiency would be 5.9%.", "The order of its spins splits polarisations that the given structure makes alike, so the spread of the onsets is unsure, and the birefringence may owe something to that order.", "The remaining notes are on the crystal's structure and ground state.", "In rougher runs, whose k-points may differ, another magnetic order lies only 1.3 meV per Mn above the one that is given, and has a gap in r²SCAN+rVV10 that is about 0.3 eV narrower."]}, "run_times": {"this_property": ["HSE06 single point with band energies (44 atoms, 4 k-points, bands at 7 k-points, spin-polarised): 3.5 min on 32 vCPUs (Intel Xeon).", "r²SCAN+rVV10 single point with independent-particle optics (44 atoms, 40 k-points, 523 bands, k·p interpolation between the k-points, spin-polarised): 8.2 min on 16 vCPUs (Intel Xeon).", "r²SCAN+rVV10 single point with independent-particle optics (44 atoms, 40 k-points, 1 k-point for the optics, 206 empty bands, spin-polarised): 2.9 min on 16 vCPUs (Intel Xeon).", "Together these used 4.8 vCPU-hours."]}}